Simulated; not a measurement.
{"series": "Responses to fields and strains: GaN with n Li on cation sites and n P on cation sites, in a cell of 48 formula units, stress-free", "what_changes": "the number n", "about": "These values are gathered from the members' own records, and the series may have further members that aren't given here. A pair of members is compared in the methods that have both. The methods disagree on it if two put it in opposite orders, each by more than any stated margin, and it's otherwise too close to tell if one is within that margin. Signs are counted likewise. A percentage is null where the mean size is within the margin. Agreement between methods doesn't show that they're right.", "quantities": [{"quantity": "the wurtzite phase's static permittivity along c", "methods_and_checks": ["DFT, for one domain at 0 K, from structures that the learned potential PET-MAD proposed. Each functional has its own relaxations. Against measurements, the static permittivity of stress-free cells in r²SCAN+rVV10 had errors of +0 to +1% (2 values) in GaN."], "members": [{"member": "n = 0 (Ga48N48)", "r²SCAN+rVV10": 10.54, "r²SCAN": 10.63, "PBEsol": 11.19, "LDA": 10.7, "HSE06": 10.28}, {"member": "n = 2 (Ga44Li2P2N48)", "r²SCAN+rVV10": 10.91, "r²SCAN": 11.02, "PBEsol": 11.6, "LDA": 11.11, "HSE06": 10.69}, {"member": "n = 4 (Ga40Li4P4N48)", "r²SCAN+rVV10": 12.58, "r²SCAN": 12.8, "PBEsol": 13.49, "LDA": 12.96, "HSE06": 12.57}, {"member": "n = 6 (Ga36Li6P6N48)", "r²SCAN+rVV10": 12.98, "r²SCAN": 13.01, "PBEsol": 13.83, "LDA": 13.54, "HSE06": 12.69}], "agreement": {"margin": 0.05, "all methods": {"on_each_member's_sign": {"agree": 4, "disagree": 0}, "on_each_pair's_order": {"agree": 6, "disagree": 0}}, "r²SCAN against r²SCAN+rVV10": {"on_each_member's_sign": {"agree": 4, "disagree": 0}, "on_each_pair's_order": {"agree": 6, "disagree": 0}, "mean_difference": 0.113, "mean_absolute_difference_as_percent_of_the_mean_size": 1.0, "mean_absolute_difference_in_changes_between_members_as_percent_of_their_mean_size": 6.6}, "PBEsol against r²SCAN+rVV10": {"on_each_member's_sign": {"agree": 4, "disagree": 0}, "on_each_pair's_order": {"agree": 6, "disagree": 0}, "mean_difference": 0.775, "mean_absolute_difference_as_percent_of_the_mean_size": 6.6, "mean_absolute_difference_in_changes_between_members_as_percent_of_their_mean_size": 10.5}, "LDA against r²SCAN+rVV10": {"on_each_member's_sign": {"agree": 4, "disagree": 0}, "on_each_pair's_order": {"agree": 6, "disagree": 0}, "mean_difference": 0.325, "mean_absolute_difference_as_percent_of_the_mean_size": 2.8, "mean_absolute_difference_in_changes_between_members_as_percent_of_their_mean_size": 15.4}, "HSE06 against r²SCAN+rVV10": {"on_each_member's_sign": {"agree": 4, "disagree": 0}, "on_each_pair's_order": {"agree": 6, "disagree": 0}, "mean_difference": -0.195, "mean_absolute_difference_as_percent_of_the_mean_size": 1.7, "mean_absolute_difference_in_changes_between_members_as_percent_of_their_mean_size": 9.8}}}, {"quantity": "the wurtzite phase's e33, in C/m²", "methods_and_checks": ["DFT, for one domain at 0 K, from structures that the learned potential PET-MAD proposed. Each functional has its own relaxations. This quantity wasn't checked against measurements in GaN."], "members": [{"member": "n = 0 (Ga48N48)", "r²SCAN+rVV10": 0.79, "r²SCAN": 0.73, "PBEsol": 0.75, "LDA": 0.81, "HSE06": 0.77}, {"member": "n = 2 (Ga44Li2P2N48)", "r²SCAN+rVV10": 0.77, "r²SCAN": 0.7, "PBEsol": 0.73, "LDA": 0.8, "HSE06": 0.74}, {"member": "n = 4 (Ga40Li4P4N48)", "r²SCAN+rVV10": 0.48, "r²SCAN": 0.35, "PBEsol": 0.45, "LDA": 0.53, "HSE06": 0.31}, {"member": "n = 6 (Ga36Li6P6N48)", "r²SCAN+rVV10": 0.38, "r²SCAN": 0.28, "PBEsol": 0.34, "LDA": 0.43, "HSE06": 0.29}], "agreement": {"margin": 0.015, "all methods": {"on_each_member's_sign": {"agree": 4, "disagree": 0}, "on_each_pair's_order": {"agree": 5, "disagree": 0, "too_close_to_tell": 1}}, "r²SCAN against r²SCAN+rVV10": {"on_each_member's_sign": {"agree": 4, "disagree": 0}, "on_each_pair's_order": {"agree": 6, "disagree": 0}, "mean_difference": -0.09, "mean_absolute_difference_as_percent_of_the_mean_size": 14.9, "mean_absolute_difference_in_changes_between_members_as_percent_of_their_mean_size": 15.8}, "PBEsol against r²SCAN+rVV10": {"on_each_member's_sign": {"agree": 4, "disagree": 0}, "on_each_pair's_order": {"agree": 6, "disagree": 0}, "mean_difference": -0.0375, "mean_absolute_difference_as_percent_of_the_mean_size": 6.2, "mean_absolute_difference_in_changes_between_members_as_percent_of_their_mean_size": 2.0}, "LDA against r²SCAN+rVV10": {"on_each_member's_sign": {"agree": 4, "disagree": 0}, "on_each_pair's_order": {"agree": 5, "disagree": 0, "too_close_to_tell": 1}, "mean_difference": 0.0375, "mean_absolute_difference_as_percent_of_the_mean_size": 6.2, "mean_absolute_difference_in_changes_between_members_as_percent_of_their_mean_size": 7.2}, "HSE06 against r²SCAN+rVV10": {"on_each_member's_sign": {"agree": 4, "disagree": 0}, "on_each_pair's_order": {"agree": 6, "disagree": 0}, "mean_difference": -0.0775, "mean_absolute_difference_as_percent_of_the_mean_size": 12.8, "mean_absolute_difference_in_changes_between_members_as_percent_of_their_mean_size": 33.6}}}, {"quantity": "the wurtzite phase's d33 with its plane clamped, in pm/V", "methods_and_checks": ["DFT, for one domain at 0 K, from structures that the learned potential PET-MAD proposed. Each functional has its own relaxations. This quantity wasn't checked against measurements in GaN."], "members": [{"member": "n = 0 (Ga48N48)", "r²SCAN+rVV10": 1.96, "r²SCAN": 1.82, "PBEsol": 1.96, "LDA": 1.98, "HSE06": 1.92}, {"member": "n = 2 (Ga44Li2P2N48)", "r²SCAN+rVV10": 2.01, "r²SCAN": 1.85, "PBEsol": 2.02, "LDA": 2.06, "HSE06": 1.94}, {"member": "n = 4 (Ga40Li4P4N48)", "r²SCAN+rVV10": 1.49, "r²SCAN": 1.11, "PBEsol": 1.49, "LDA": 1.62, "HSE06": 0.99}, {"member": "n = 6 (Ga36Li6P6N48)", "r²SCAN+rVV10": 1.25, "r²SCAN": 0.93, "PBEsol": 1.2, "LDA": 1.42, "HSE06": 0.97}], "agreement": {"margin": 0.05, "all methods": {"on_each_member's_sign": {"agree": 4, "disagree": 0}, "on_each_pair's_order": {"agree": 4, "disagree": 0, "too_close_to_tell": 2}}, "r²SCAN against r²SCAN+rVV10": {"on_each_member's_sign": {"agree": 4, "disagree": 0}, "on_each_pair's_order": {"agree": 5, "disagree": 0, "too_close_to_tell": 1}, "mean_difference": -0.25, "mean_absolute_difference_as_percent_of_the_mean_size": 14.9, "mean_absolute_difference_in_changes_between_members_as_percent_of_their_mean_size": 32.0}, "PBEsol against r²SCAN+rVV10": {"on_each_member's_sign": {"agree": 4, "disagree": 0}, "on_each_pair's_order": {"agree": 5, "disagree": 0, "too_close_to_tell": 1}, "mean_difference": -0.01, "mean_absolute_difference_as_percent_of_the_mean_size": 0.9, "mean_absolute_difference_in_changes_between_members_as_percent_of_their_mean_size": 6.5}, "LDA against r²SCAN+rVV10": {"on_each_member's_sign": {"agree": 4, "disagree": 0}, "on_each_pair's_order": {"agree": 5, "disagree": 0, "too_close_to_tell": 1}, "mean_difference": 0.0925, "mean_absolute_difference_as_percent_of_the_mean_size": 5.5, "mean_absolute_difference_in_changes_between_members_as_percent_of_their_mean_size": 19.3}, "HSE06 against r²SCAN+rVV10": {"on_each_member's_sign": {"agree": 4, "disagree": 0}, "on_each_pair's_order": {"agree": 4, "disagree": 0, "too_close_to_tell": 2}, "mean_difference": -0.222, "mean_absolute_difference_as_percent_of_the_mean_size": 13.3, "mean_absolute_difference_in_changes_between_members_as_percent_of_their_mean_size": 57.8}}}, {"quantity": "the wurtzite phase's thickness coupling kt², in %", "methods_and_checks": ["DFT, for one domain at 0 K, from structures that the learned potential PET-MAD proposed. Each functional has its own relaxations. This quantity wasn't checked against measurements in GaN."], "members": [{"member": "n = 0 (Ga48N48)", "r²SCAN+rVV10": 1.6, "r²SCAN": 1.4, "PBEsol": 1.5, "LDA": 1.7, "HSE06": 1.6}, {"member": "n = 2 (Ga44Li2P2N48)", "r²SCAN+rVV10": 1.6, "r²SCAN": 1.3, "PBEsol": 1.4, "LDA": 1.6, "HSE06": 1.5}, {"member": "n = 4 (Ga40Li4P4N48)", "r²SCAN+rVV10": 0.6, "r²SCAN": 0.3, "PBEsol": 0.6, "LDA": 0.7, "HSE06": 0.3}, {"member": "n = 6 (Ga36Li6P6N48)", "r²SCAN+rVV10": 0.4, "r²SCAN": 0.2, "PBEsol": 0.3, "LDA": 0.5, "HSE06": 0.2}], "agreement": {"margin": 0.15, "all methods": {"on_each_member's_sign": {"agree": 4, "disagree": 0}, "on_each_pair's_order": {"agree": 4, "disagree": 0, "too_close_to_tell": 2}}, "r²SCAN against r²SCAN+rVV10": {"on_each_member's_sign": {"agree": 4, "disagree": 0}, "on_each_pair's_order": {"agree": 4, "disagree": 0, "too_close_to_tell": 2}, "mean_difference": -0.25, "mean_absolute_difference_as_percent_of_the_mean_size": 23.8, "mean_absolute_difference_in_changes_between_members_as_percent_of_their_mean_size": 8.7}, "PBEsol against r²SCAN+rVV10": {"on_each_member's_sign": {"agree": 4, "disagree": 0}, "on_each_pair's_order": {"agree": 5, "disagree": 0, "too_close_to_tell": 1}, "mean_difference": -0.1, "mean_absolute_difference_as_percent_of_the_mean_size": 9.5, "mean_absolute_difference_in_changes_between_members_as_percent_of_their_mean_size": 13.0}, "LDA against r²SCAN+rVV10": {"on_each_member's_sign": {"agree": 4, "disagree": 0}, "on_each_pair's_order": {"agree": 5, "disagree": 0, "too_close_to_tell": 1}, "mean_difference": 0.075, "mean_absolute_difference_as_percent_of_the_mean_size": 7.1, "mean_absolute_difference_in_changes_between_members_as_percent_of_their_mean_size": 6.5}, "HSE06 against r²SCAN+rVV10": {"on_each_member's_sign": {"agree": 4, "disagree": 0}, "on_each_pair's_order": {"agree": 4, "disagree": 0, "too_close_to_tell": 2}, "mean_difference": -0.15, "mean_absolute_difference_as_percent_of_the_mean_size": 14.3, "mean_absolute_difference_in_changes_between_members_as_percent_of_their_mean_size": 21.7}}}, {"quantity": "the wurtzite phase's C33, in GPa", "methods_and_checks": ["DFT, for one domain at 0 K, from structures that the learned potential PET-MAD proposed. Each functional has its own relaxations. Against measurements, the stiffness of stress-free cells in r²SCAN+rVV10 had errors of −2 to +5% (5 values) in GaN."], "members": [{"member": "n = 0 (Ga48N48)", "r²SCAN+rVV10": 404.0, "r²SCAN": 399.0, "PBEsol": 382.0, "LDA": 409.0, "HSE06": 401.0}, {"member": "n = 2 (Ga44Li2P2N48)", "r²SCAN+rVV10": 383.0, "r²SCAN": 378.0, "PBEsol": 361.0, "LDA": 387.0, "HSE06": 380.0}, {"member": "n = 4 (Ga40Li4P4N48)", "r²SCAN+rVV10": 322.0, "r²SCAN": 314.0, "PBEsol": 302.0, "LDA": 325.0, "HSE06": 311.0}, {"member": "n = 6 (Ga36Li6P6N48)", "r²SCAN+rVV10": 305.0, "r²SCAN": 299.0, "PBEsol": 285.0, "LDA": 306.0, "HSE06": 297.0}], "agreement": {"margin": 1.5, "all methods": {"on_each_member's_sign": {"agree": 4, "disagree": 0}, "on_each_pair's_order": {"agree": 6, "disagree": 0}}, "r²SCAN against r²SCAN+rVV10": {"on_each_member's_sign": {"agree": 4, "disagree": 0}, "on_each_pair's_order": {"agree": 6, "disagree": 0}, "mean_difference": -6.0, "mean_absolute_difference_as_percent_of_the_mean_size": 1.7, "mean_absolute_difference_in_changes_between_members_as_percent_of_their_mean_size": 2.8}, "PBEsol against r²SCAN+rVV10": {"on_each_member's_sign": {"agree": 4, "disagree": 0}, "on_each_pair's_order": {"agree": 6, "disagree": 0}, "mean_difference": -21.0, "mean_absolute_difference_as_percent_of_the_mean_size": 5.9, "mean_absolute_difference_in_changes_between_members_as_percent_of_their_mean_size": 2.2}, "LDA against r²SCAN+rVV10": {"on_each_member's_sign": {"agree": 4, "disagree": 0}, "on_each_pair's_order": {"agree": 6, "disagree": 0}, "mean_difference": 3.25, "mean_absolute_difference_as_percent_of_the_mean_size": 0.9, "mean_absolute_difference_in_changes_between_members_as_percent_of_their_mean_size": 3.6}, "HSE06 against r²SCAN+rVV10": {"on_each_member's_sign": {"agree": 4, "disagree": 0}, "on_each_pair's_order": {"agree": 6, "disagree": 0}, "mean_difference": -6.25, "mean_absolute_difference_as_percent_of_the_mean_size": 1.8, "mean_absolute_difference_in_changes_between_members_as_percent_of_their_mean_size": 8.1}}}]}